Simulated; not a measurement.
{"formula": "MnZrSe3", "space_group": "C2/m", "property": "lattice thermal conductivity", "of": {"temperature_K": 600}, "method": {"name": "the phonons' Boltzmann equation with three-phonon, four-phonon and isotope scattering but none by spins, and wave-like tunnelling between branches, on forces from r²SCAN", "program": "The DFT code, phono3py 4.13 and FourPhonon 1.3, with our own scripts for the force constants", "known_error": "In our tests near 300 K, some in PBEsol, crystals that were too anharmonic for this method or had imaginary modes came out at 0.3 to 4 times the measured value."}, "notes": ["The crystal is taken as perfectly ordered, and any mixing of its elements on one kind of site, as in a solid solution, would usually lower the conductivity, and greatly if their masses differ widely.", "An element's sites are numbered in the order in which the structure lists them.", "Wavevectors q are in the reciprocal axes of the conventional cell.", "The remaining notes are on the crystal's structure and ground state.", "r²SCAN can choose the wrong magnetic order, or give one to a crystal that really has none."], "caution": "Some of these results are doubtful; see the notes after them.", "values": {"conductivity_W_per_m_K": null}, "structure": {"cell": {"a": 6.604, "b": 11.887, "c": 6.619, "beta": 109.81}, "sites": [["Mn", "4g", 0, 0.1636, 0], ["Zr", "4h", 0, 0.3391, 0.5], ["Se", "4i", 0.2522, 0, 0.2524], ["Se", "8j", 0.2459, 0.3201, 0.2496]], "relaxed_in": "r²SCAN", "starting_structure": "a calculated one from the Alexandria database"}, "ground_state": {"method": "r²SCAN", "program": "dft", "energy_above_hull_meV_per_atom": 85, "magnetic_order": "antiferromagnetic"}, "notes_on_the_results": {"notes": ["The conductivity isn't settled, since in displacements as large as thermal motion's at 600 K the cubic forces are 30.6% of the harmonic ones, and we trust force constants of the lattice at rest only up to 30%. The fitted force constants give no imaginary phonon.", "Its phonons' widths are on average 14.5% of their frequencies, where we trust this perturbation theory only up to 8%. The solution itself came to 0.71 W/(m K), as a mean over directions. That and the figures below may be far off, and count as no values. In our tests, crystals that were too anharmonic mostly came out at 0.4 to 0.9 times their measured conductivities, but CuI at 4 times. The force constants were fitted to the forces in 70 randomly displaced supercells, with Born charges found by perturbation theory with PBEsol+U, on the crystal as relaxed in that, with a U of 3.9 eV on Mn.", "By direction, the solution came to 0.79 W/(m K) along a, 0.64 along b and 0.73 along c, and its principal values are 0.64, 0.71 and 0.79. The lowest lies along b.", "The forces are those of the antiferromagnetic state that was calculated, at 0 K. Its spins then have less symmetry than the crystal, so the fit averages the force constants over their domains, and misses the harmonic forces by 1.0%. Heat that the spins carry is left out, and so is their scattering of phonons. That scattering would lower the lattice's part, above all where the spins are disordered. In our test at 300 K, MnF₂, MnO and MnTe, and NiO and Fe₂O₃ with a U, came out at 0.7 to 1.4 times their measured conductivities, but Cr₂O₃ at 3.4 times.", "The heat capacity is 1.68 MJ/(m³ K). In displacements as large as classical thermal motion's, the cubic forces are 31% of the harmonic ones. The strongest bonds set that figure, which says little of a loosely held atom. Over all the modes, most of which carry little heat, the phonons' widths are on average 14.5% of their frequencies. Four-phonon collisions make 24% of the scattering of those that carry the heat.", "Half of the heat is carried by phonons below 31 cm⁻¹, and nine tenths below 105, in a spectrum that reaches 259. Half is carried by free paths of over 7.9 nm, in modes that hold 0.51% of the heat capacity. Half is carried by phonons that are faster than 2.0 km/s, and half by those that live longer than 4.3 ps. These medians follow whichever modes still carry the heat, so more scattering can raise them.", "By frequency, in steps of 20 cm⁻¹ from zero, the shares of the heat are 25, 38, 17, 5, 4, 3, 1, 1 and 1%, with 4% above 180. By branch, counted from the lowest at each wavevector, the first 6 carry 26, 26, 27, 2, 1 and 1%, and the other 24 together 18%.", "These are the 8 modes with the largest shares of the heat on this mesh of 810 wavevectors, each with its number of equivalent wavevectors, its frequency, speed and lifetime, and their joint share: branch 3 at q = (0, 1/5, 0), ×2, 19 cm⁻¹, 3.3 km/s, 33 ps, 6.6%; branch 3 at q = (0, 0, 1/9), ×2, 25 cm⁻¹, 4.1 km/s, 15 ps, 4.5%; branch 3 at q = (1/9, 0, 0), ×2, 25 cm⁻¹, 4.1 km/s, 13 ps, 4.1%; branch 2 at q = (1/9, 0, −1/9), ×2, 16 cm⁻¹, 2.2 km/s, 44 ps, 4.1%; branch 1 at q = (1/9, 0, −1/9), ×2, 14 cm⁻¹, 2.0 km/s, 36 ps, 2.6%; branch 1 at q = (0, 1/5, 1/9), ×4, 18 cm⁻¹, 2.1 km/s, 17 ps, 2.4%; branch 3 at q = (1/9, 1/5, 0), ×4, 31 cm⁻¹, 3.7 km/s, 5.4 ps, 2.4%; branch 3 at q = (0, 1/5, 1/9), ×4, 30 cm⁻¹, 3.6 km/s, 4.3 ps, 1.7%. The modes nearest Γ also stand for the longer waves that the mesh misses, so their shares, and those of the lowest frequencies, depend on the mesh. The four-phonon rates are sampled at random, so the lifetime and share of a mode that is scattered mostly that way can be far off.", "It would be 20% higher without four-phonon scattering, the same with one isotope of each element, and the same by relaxation times. Tunnelling between modes gives 42% of it, or 0.30 W/(m K), which is left out of the shares of the heat above. Our own correction for the longest sound waves, which phono3py's mesh samples poorly, gives 10% of the conductivity. In grains of 100 nm, whose walls scatter every phonon, it is 0.64 W/(m K), or 90% as much. That includes 0.30 W/(m K) of tunnelling, which was calculated again with the walls' scattering added to the modes' widths. Of the heat in those grains, tunnelling aside, half is carried below 36 cm⁻¹ and nine tenths below 116, and the lowest three branches carry 73%. With tunnelling, the conductivity within such a grain is 0.71 W/(m K) along a, 0.56 along b and 0.65 along c. Tunnelling isn't calculated again for the mean values without four-phonon scattering and with one isotope of each element, but is held at 0.30 W/(m K).", "By the fitted force constants, the lowest optical mode at Γ is 54 cm⁻¹, with 98% of its kinetic energy on Se (93% on Se1); and the lowest mode of the waves that double the cell, at q = (1/2, 1/2, 1/2), is 36 cm⁻¹, with 74% of its kinetic energy on Se (43% on Se1 and 31% on Se2), 15% on Zr and 11% on Mn. Under 40 cm⁻¹ the fit can be off by tens of cm⁻¹, and can hide a weak instability. A mode can be low because its atoms are heavy, so these shares needn't show which atom is held most loosely.", "At 600 K its phonons are strongly damped. Heat then also shifts their frequencies, which is left out, and can change the value by a third or more.", "A separate calculation of its harmonic spectrum, by frozen waves, found no imaginary mode at its own wavevectors.", "The remaining notes are on the crystal's structure and ground state.", "Without a U, the gap in r²SCAN of a compound with moments on an open d shell can be several times too narrow."]}, "run_times": {"this_property": ["Drawing of randomly displaced supercells: 3 s on 4 vCPUs (Intel Xeon).", "r²SCAN single point, 74 runs (spin-polarised): from 25 s (60 atoms, 6 k-points) to 3.3 min (100 atoms, 6 k-points) on 16 vCPUs, summing to 98 min.", "PBEsol+U single point, 3 runs (20 atoms, spin-polarised): from 11 s (12 k-points, light settings) to 36 s (24 k-points) on 4 vCPUs (Intel Xeon), summing to 61 s.", "PBEsol+U single point, 2 runs (20 atoms, 96 k-points, spin-polarised): 16 to 60 s each on 16 vCPUs.", "PBEsol+U relaxation (20 atoms, 50 k-points, spin-polarised, 6 steps): 34 s on 16 vCPUs (Intel Xeon).", "PBEsol+U search for the lowest filling of the orbitals (20 atoms, 8 k-points, spin-polarised, light settings): 27 s on 4 vCPUs (Intel Xeon).", "PBEsol+U single point with band energies, 2 runs (20 atoms, 96 k-points, spin-polarised): 50 s (bands at 8 k-points) and 83 s (bands at 132 k-points) on 16 vCPUs (Intel Xeon).", "PBEsol+U DFPT permittivity and Born charges with their ground state (20 atoms, 96 k-points, further k-points of its own for the field's response, spin-polarised): 9.6 min on 16 vCPUs (Intel Xeon).", "phono3py and FourPhonon, phonon Boltzmann transport with three-phonon scattering and randomly sampled four-phonon processes, after a fit of force constants to given forces (10 atoms, 810 three-phonon q-points): 5.2 min on 16 vCPUs (Intel Xeon).", "Together these used 31 vCPU-hours."]}}